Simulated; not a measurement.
{"formula": "C13H11Cl2N", "space_group": "P-1", "property": "Bader charges", "method": {"name": "r²SCAN+rVV10, with Bader's analysis of the density", "program": "our DFT code", "known_error": "In our tests on over 100 crystals, our DFT code's and VASP's mean charges of an element differed by 0.01 e in the median, and by about 0.3 e at most, in perchlorates, where our DFT code's match a calculation with all the electrons."}, "notes": ["Sites are numbered by element in the order of the structure's list, and are given only where an element's atoms differ by 0.05 e or more.", "A Bader charge is not an oxidation state: in a salt it's usually smaller, and in an alloy it also counts how the atoms share the space.", "Our own script averages the atoms' charges, and gives any maximum of the density on a bond between two like atoms of a non-metal or metalloid to those atoms.", "The remaining notes are on the crystal's structure and ground state.", "In a crystal of molecules, the gap in r²SCAN+rVV10 was typically 35 to 45% narrower than by G₀W₀ in our tests."], "structure": {"cell": {"a": 8.191, "b": 8.727, "c": 9.064, "alpha": 108.55, "beta": 96.29, "gamma": 114.95}, "sites": [["C", "2i", 0.0161, 0.1656, 0.3763], ["C", "2i", 0.0204, 0.9753, 0.7743], ["C", "2i", 0.0695, 0.7225, 0.3825], ["C", "2i", 0.0928, 0.4441, 0.6711], ["C", "2i", 0.1134, 0.8711, 0.5299], ["C", "2i", 0.1457, 0.601, 0.8305], ["C", "2i", 0.1775, 0.1445, 0.8264], ["C", "2i", 0.2127, 0.4614, 0.5675], ["C", "2i", 0.2723, 0.0479, 0.588], ["C", "2i", 0.305, 0.1836, 0.7341], ["C", "2i", 0.3574, 0.7263, 0.8971], ["C", "2i", 0.3992, 0.633, 0.6186], ["C", "2i", 0.4359, 0.7946, 0.7723], ["H", "2i", 0.0788, 0.0539, 0.1556], ["H", "2i", 0.0772, 0.6811, 0.8144], ["H", "2i", 0.0895, 0.5456, 0.9167], ["H", "2i", 0.3692, 0.0763, 0.5158], ["H", "2i", 0.3714, 0.8734, 0.7452], ["H", "2i", 0.3897, 0.8425, 1.0096], ["H", "2i", 0.4127, 0.6715, 0.5151], ["H", "2i", 0.4267, 0.3196, 0.7786], ["H", "2i", 0.4227, 0.6495, 0.9274], ["H", "2i", 0.4128, 0.111, 0.1794], ["H", "2i", 0.5082, 0.5935, 0.636], ["N", "2i", 0.1739, 0.3297, 0.4253], ["Cl", "2i", 0.2187, 0.3172, 0.0107], ["Cl", "2i", 0.2261, 0.7543, 0.2661]], "relaxed_in": "r²SCAN+rVV10", "starting_structure": "a measured one from the Crystallography Open Database"}, "values": {"mean_charges_e": {"C": 0.1, "H": 0.04, "N": -1.29, "Cl": -0.24}, "charges_of_unlike_sites_e": {"C1": 0.55, "C2": 0.02, "C3": 0.03, "C4": 0.03, "C5": 0.01, "C6": 0.02, "C7": 0.03, "C8": 0.62, "C9": -0.01, "C10": 0.01, "C11": 0.03, "C12": 0.0, "C13": 0.02, "H1": 0.09, "H2": 0.04, "H3": 0.04, "H4": 0.08, "H5": 0.0, "H6": 0.01, "H7": 0.02, "H8": 0.08, "H9": 0.0, "H10": 0.0, "H11": 0.06}, "mean_basin_volumes_Å3": {"C": 9.2, "H": 6.5, "N": 16.2, "Cl": 28.9}}, "ground_state": {"method": "r²SCAN+rVV10", "program": "our DFT code", "energy_above_hull_meV_per_atom": 199, "magnetic_order": "none"}, "run_times": {"this_property": ["Our DFT code, r²SCAN+rVV10 single point with Bader charges (54 atoms, 80 k-points): 29 s on 16 vCPUs (AMD EPYC)."]}}